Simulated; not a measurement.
{"formula": "C4H14Cl2N2Pd", "space_group": "P2_1/c", "property": "effective masses", "method": {"name": "r²SCAN+rVV10 without spin–orbit coupling or phonons, as the bare bands' conductivity masses, averaged over each edge's carriers at 300 K", "program": "The DFT code and BoltzTraP2 26.3.1"}, "notes": ["A carrier's mass is the harmonic mean over directions.", "The distance to the next band is the least at one k-point, among the states within 0.1 eV of the edge.", "A density-of-states mass gives the effective density of states at 300 K, and can lie under the conductivity mass where a band isn't parabolic.", "Values are capped at 50 mₑ. A heavier mass is only rough, and the interpolation's noise can make it far too light.", "Coordinates of k are in the reciprocal axes of the conventional cell.", "The remaining notes are on the crystal's structure and ground state.", "In a crystal of molecules, the gap in r²SCAN+rVV10 was typically 35 to 45% narrower than by G₀W₀ in our tests."], "structure": {"cell": {"a": 7.579, "b": 5.966, "c": 10.022, "beta": 100.06}, "sites": [["N", "4e", 0.1938, 0.209, 0.1013], ["H", "4e", 0.1344, 0.2161, 0.6741], ["H", "4e", 0.1352, 0.0274, 0.4598], ["H", "4e", 0.301, 0.5445, 0.7368], ["H", "4e", 0.3325, -0.0113, 0.5824], ["H", "4e", 0.3295, 0.1854, 0.4476], ["H", "4e", 0.4119, 0.5046, 0.5957], ["H", "4e", 0.4455, 0.1916, 0.2308], ["Pd", "2a", 0, 0, 0], ["C", "4e", 0.2513, 0.1116, 0.5176], ["C", "4e", 0.3478, 0.0794, 0.1711], ["Cl", "4e", 0.1716, 0.5846, 0.3365]], "relaxed_in": "r²SCAN+rVV10", "starting_structure": "a measured one from the Crystallography Open Database"}, "values": {"electron_mass_mₑ": 5.4, "electron_masses_by_direction_mₑ": {"along a": 1.9, "normal to the ab plane": "over 50", "along b": "over 50"}, "electron_density_of_states_mass_mₑ": 14, "effective_density_of_conduction_states_at_300_K_per_cm3": 1.3e+21, "conduction_bottom_at": "near k = (0.02, 0, 0.38)", "distance_to_the_next_conduction_band_eV": 0.0, "hole_mass_mₑ": 50, "hole_masses_by_direction_mₑ": {"at 17° from c": 27, "along b": "over 50", "at 17° from the normal to the bc plane": "over 50"}, "hole_density_of_states_mass_mₑ": 23, "effective_density_of_valence_states_at_300_K_per_cm3": 2.8e+21, "valence_top_at": "Γ", "distance_to_the_next_valence_band_eV": 0.0}, "ground_state": {"method": "r²SCAN+rVV10", "program": "dft", "energy_above_hull_meV_per_atom": 141, "magnetic_order": "none"}, "notes_on_the_results": {"notes": ["The conduction band comes within 0.02 eV of its bottom at Γ too.", "Electrons, whose edge lies at a point near k = (0.02, 0, 0.38): 1.87 mₑ along a, 84 normal to the ab plane and 150 along b, with a harmonic mean of 5.41. Their band comes within 0.02 eV of that edge at Γ, where the gap counts as direct. Their density-of-states mass, with all bands and valleys, is 14.2 mₑ. At the edge's own wavevector, the next band lies 0.01 eV higher. Among the states within 0.1 eV of the edge, that vertical distance falls to zero.", "Holes, whose edge lies at Γ: 27.2 mₑ at 17° from c, 73 along b and 100 at 17° from the normal to the bc plane, with a harmonic mean of 49.6. Their density-of-states mass, with all bands and valleys, is 22.9 mₑ. At the edge's own wavevector, the next band lies 0.04 eV lower. Among the states within 0.1 eV of the edge, that vertical distance falls to zero.", "The remaining notes are on the crystal's structure and ground state.", "Its volume ends 7% smaller than in the measured structure from which it began. The calculation leaves out thermal and zero-point expansion."], "on_the_method": {"known_error": "We have no test on crystals of molecules or on bands as narrow as its electrons' and holes', whose masses depend strongly on the functional, and whose real carriers often hop as small polarons."}}, "run_times": {"this_property": ["r²SCAN+rVV10 single point with band energies, 6 runs (46 atoms, 24 k-points): from 7 s (bands at 1 k-point) to 41 s (bands at 320 k-points) on 16 vCPUs (AMD EPYC), summing to 2.1 min.", "BoltzTraP2, band interpolation and Boltzmann transport (46 atoms, 8 bands, 519 irreducible k-points): 4 s on 4 vCPUs (Intel Xeon).", "Together these used 35 vCPU-minutes."]}}